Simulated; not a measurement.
{"formula": "Sr2SnRuO6", "space_group": "Fm-3m", "property": "band gap", "method": {"name": "HSE06, without phonons or spin–orbit coupling", "program": "dft", "known_error": "In our one test on a magnet of a 4d or 5d metal HSE06's gap was about 2 eV wider than the measured one, and in 44 magnetic insulators of 3d metals it missed by 0.7 eV on average."}, "notes": ["Whether the gap is direct is judged in the zone of the magnetic cell, which is twice as large as the crystal's primitive cell and folds its bands.", "HSE06 with spin–orbit coupling isn't set up here for magnets.", "Spin–orbit coupling, which is left out, may change this gap.", "The remaining notes are on the crystal's structure and ground state.", "Without a U, r²SCAN can turn an insulating oxide or halide with moments into a metal.", "The magnetic orders were compared without spin–orbit coupling, which is strong on Ru, and can change which is lowest.", "r²SCAN can give a metal moments that are too large, or that the real one lacks, and can choose the wrong order."], "caution": "Some of these results are doubtful; see the notes after them.", "structure": {"cell": {"a": 8.012}, "sites": [["Sr", "8c", 0.25, 0.25, 0.25], ["Sn", "4a", 0, 0, 0], ["Ru", "4b", 0.5, 0.5, 0.5], ["O", "24e", 0.2524, 0, 0]], "relaxed_in": "r²SCAN", "starting_structure": "a calculated one from the Alexandria database"}, "values": {"band_gap_eV": 1.4, "gap_type": "direct", "least_direct_gap_eV": 1.4, "band_gap_with_spin_orbit_eV": null}, "ground_state": {"method": "r²SCAN", "program": "dft", "energy_above_hull_meV_per_atom": 76, "band_gap_eV": 0.0, "band_gap_with_spin_orbit_eV": 0.0, "magnetic_order": "antiferromagnetic"}, "notes_on_the_results": {"notes": ["HSE06 can hold up moments and open a false gap in a compound of a 4d or 5d metal that is really a metal, as many ruthenates and molybdates are.", "The structure was relaxed as a metal's, since r²SCAN leaves it no gap.", "The remaining notes are on the crystal's structure and ground state.", "In its magnetic order, a distortion strains the crystal by up to 1.2% and shifts atoms by up to 0.03 Å, which is averaged out in the structure that is given.", "Spin–orbit coupling takes the ground state's density of states at the Fermi level from 0.06 to 0.09 per eV per atom."]}, "run_times": {"this_property": ["HSE06 single point with band energies (20 atoms, 64 k-points, bands at 1 k-point, spin-polarised): 23 s on 16 vCPUs (AMD EPYC)."]}}